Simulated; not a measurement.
{"material": "amorphous Fe₇₆B₁₂Hf₁₂", "nominal_atomic_percent": {"B": 12.0, "Fe": 76.0, "Hf": 12.0}, "how_its_cells_were_made": "The learned potential PET-OMat-S 1.0 cooled 4 melts of about 100 atoms (starting temperature 3500 to 4100 K) at 97 to 110 K/ps, with its pressure corrected to DFT's, to 45% of their starting temperature, and then to 300 K in a few ps. VASP, in r²SCAN at one k-point, with collinear spin from a ferromagnetic start, then relaxed each glass's atoms and volume at 0 K. So fast a quench leaves more disorder than a real glass has, and the composition may really crystallise or unmix.", "cell": "Number 4 of 4. One cell's values scatter about the glass's.", "atoms_in_the_cell": {"B": 12, "Fe": 76, "Hf": 12}, "structure": {"method": "A learned potential's quench, relaxed in r²SCAN by VASP.", "cubic_cell_side_angstrom": 10.695, "positions_angstrom": {"B": [[2.74, 4.03, 7.75], [7.18, 8.26, 4.57], [9.09, 2.77, 9.0], [0.17, 3.51, 5.82], [2.95, 5.47, 10.3], [0.31, 8.83, 2.69], [7.49, 6.86, 1.38], [2.44, 4.14, 3.73], [5.79, 4.31, 4.19], [1.89, 9.45, 6.43], [9.84, 2.08, 3.13], [9.94, 5.53, 3.53]], "Fe": [[8.04, 9.99, 6.05], [8.14, 0.84, 3.77], [6.4, 6.47, 8.4], [0.31, 3.77, 3.59], [0.3, 1.9, 9.13], [6.86, 8.62, 2.44], [1.04, 6.1, 10.32], [2.34, 3.45, 9.89], [7.43, 8.25, 10.47], [8.31, 2.15, 1.9], [1.16, 9.77, 4.44], [8.53, 5.01, 1.85], [6.54, 5.47, 0.03], [6.11, 10.04, 4.38], [1.64, 7.44, 6.0], [2.3, 5.91, 8.27], [7.67, 4.34, 8.63], [5.59, 3.21, 9.94], [3.43, 9.43, 10.51], [8.16, 8.25, 8.03], [3.69, 9.09, 5.31], [6.07, 0.66, 2.42], [2.19, 2.8, 2.0], [2.64, 0.74, 9.07], [7.35, 10.38, 9.21], [8.01, 10.31, 1.16], [10.2, 5.5, 5.61], [10.38, 9.14, 6.47], [8.31, 5.78, 7.0], [1.88, 2.44, 4.77], [10.43, 6.96, 7.58], [9.06, 1.27, 10.41], [7.54, 1.66, 6.0], [0.88, 0.08, 7.67], [9.15, 0.74, 7.85], [5.35, 7.47, 0.82], [9.23, 8.16, 1.59], [10.51, 7.53, 4.17], [4.01, 7.08, 9.51], [5.61, 8.73, 8.86], [1.02, 1.22, 3.04], [1.43, 5.9, 3.99], [9.07, 9.36, 3.84], [6.29, 3.4, 1.83], [8.69, 7.66, 5.77], [2.95, 7.29, 1.03], [6.05, 2.18, 4.28], [9.08, 3.12, 6.95], [1.55, 2.47, 7.19], [5.04, 0.49, 9.26], [4.23, 3.33, 3.07], [6.5, 6.07, 5.21], [5.75, 9.88, 0.44], [2.09, 9.99, 1.97], [3.64, 9.49, 7.72], [8.23, 6.75, 3.48], [6.16, 5.69, 2.62], [1.17, 0.73, 0.31], [7.09, 2.0, 8.49], [0.11, 6.36, 1.86], [2.41, 7.98, 3.33], [1.86, 4.77, 5.94], [8.02, 3.49, 0.0], [3.92, 5.68, 3.73], [6.67, 1.42, 0.22], [6.38, 3.93, 6.67], [4.01, 2.44, 8.25], [0.85, 8.42, 0.71], [4.52, 4.82, 8.7], [2.19, 5.07, 1.69], [6.13, 8.38, 6.44], [4.38, 4.65, 0.83], [4.37, 9.29, 2.31], [5.15, 7.72, 3.97], [2.75, 0.67, 6.31], [10.13, 0.01, 1.99]], "Hf": [[10.62, 3.43, 0.77], [4.04, 3.33, 5.72], [9.85, 9.56, 9.81], [4.17, 6.6, 6.56], [0.12, 4.45, 8.25], [10.26, 1.15, 5.39], [1.63, 8.34, 8.74], [8.28, 3.81, 4.34], [9.07, 6.3, 10.07], [5.42, 0.41, 6.7], [3.67, 0.68, 3.83], [3.97, 1.43, 0.76]]}}, "density": {"method": "The volume that VASP's r²SCAN gave after the learned potential's quench.", "known_error": "Against 31 measured amorphous metals it was 3% high on average, and its root-mean-square error in a change was 9%.", "g_per_cm3": 8.84}}